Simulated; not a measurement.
{"series": "A free film of Hf0.5Zr0.5O2 with faces that come from the fluorite cube's {100}, 2 layers of cations thick, at its crystal's own lattice, bare", "what_changes": "the phase and its face", "about": "These values are gathered from the members' own records, and the series may have further members that aren't given here. A pair of members is compared in the methods that have both. The methods disagree on it if two put it in opposite orders, each by more than any stated margin, and it's otherwise too close to tell if one is within that margin. Signs are counted likewise. A percentage is null where the mean size is within the margin. Agreement between methods doesn't show that they're right.", "quantities": [{"quantity": "the mean surface energy of its two faces, in J/m²", "methods_and_checks": ["Single points, in VASP unless another code is named, on r²SCAN+rVV10 structures that the learned potential PET-MAD searched, at 0 K with static nuclei. One-shot HSE06 is HSE06's energy and levels on r²SCAN+rVV10's orbitals, without self-consistency. r²SCAN+rVV10's bare surface energies, as means over Wulff shapes, against 17 measured on oxides, nearly all by calorimetry on powders: 28% off on average (our mark is 25%), and 7 are too large in size; the changes between them are 79% off (mark 50%), and 37 of 49 go the right way. This missed our marks. The measurements disagree too: monoclinic ZrO2 has 3.45 J/m² by its heat of solution (Radha et al., 2009), and 1.93 by that of adsorbing water (Drazin and Castro, 2015). r²SCAN+rVV10's shifts of the outer atoms, against 18 from diffraction on TiO2, Al2O3, MgO and ZnO: 64% off on average (our mark is 40%), and 12 are too large in size; 16 of 18 have the right sign. This missed our marks. A search with twice the effort, from another seed, found a lower form, by over 0.02 J/m², in 0 of 40 bare films that keep their phase. The largest gain was 0.00 J/m², or 0% of their mean surface energy. The records give the forms so found, but a film with no such start may have missed as much."], "members": [{"member": "antipolar orthorhombic (Pbca), (001)", "note": "It has left its phase, as it was cut."}, {"member": "antipolar orthorhombic (Pbca), (010)", "note": "It has left its phase, as it was cut."}, {"member": "antipolar orthorhombic (Pbca), (100)", "note": "A film that we count as having left this phase is 0.41 J/m² lower in r²SCAN+rVV10. Any faces with which it leaves its phase are passed over, so its faces needn't be those that it has at other thicknesses.", "r²SCAN+rVV10": 2.057, "r²SCAN": 1.827, "PBEsol": 1.669, "LDA": 1.884, "one-shot HSE06": 1.678, "HSE06": 1.673}, {"member": "monoclinic (P2₁/c), (001)", "note": "A film that we count as having left this phase is 0.45 J/m² lower in r²SCAN+rVV10. Any faces with which it leaves its phase are passed over, so its faces needn't be those that it has at other thicknesses.", "r²SCAN+rVV10": 2.121, "r²SCAN": 1.897, "PBEsol": 1.81, "LDA": 2.072, "one-shot HSE06": 1.772, "HSE06": 1.769}, {"member": "monoclinic (P2₁/c), (010)", "note": "A film that we count as having left this phase is 1.29 J/m² lower in r²SCAN+rVV10. Any faces with which it leaves its phase are passed over, so its faces needn't be those that it has at other thicknesses.", "r²SCAN+rVV10": 2.419, "r²SCAN": 2.192, "PBEsol": 2.071, "LDA": 2.337, "one-shot HSE06": 2.055, "HSE06": 2.051}, {"member": "monoclinic (P2₁/c), (100)", "note": "A film that we count as having left this phase is 0.26 J/m² lower in r²SCAN+rVV10. Any faces with which it leaves its phase are passed over, so its faces needn't be those that it has at other thicknesses.", "r²SCAN+rVV10": 1.916, "r²SCAN": 1.705, "PBEsol": 1.568, "LDA": 1.786, "one-shot HSE06": 1.579, "HSE06": 1.576}, {"member": "non-polar orthorhombic (Pbcn), (001)", "note": "It has left its phase, as it was cut."}, {"member": "non-polar orthorhombic (Pbcn), (100)", "note": "It has left its phase, as it was cut."}, {"member": "polar orthorhombic (Pca2₁), (001)", "note": "It has left its phase, as it was cut."}, {"member": "polar orthorhombic (Pca2₁), (010)", "note": "A film that we count as having left this phase is 0.45 J/m² lower in r²SCAN+rVV10. Any faces with which it leaves its phase are passed over, so its faces needn't be those that it has at other thicknesses. It's so thin that its middle lacks one of the crystal's sorts of anion, so our marks don't show whether it keeps the crystal's polarisation, and no shift is given.", "r²SCAN+rVV10": 2.063, "r²SCAN": 1.835, "PBEsol": 1.679, "LDA": 1.897, "one-shot HSE06": 1.694, "HSE06": 1.69}, {"member": "polar orthorhombic (Pca2₁), (100)", "note": "It has left its phase, as it was cut."}, {"member": "tetragonal (P4₂/nmc), (001)", "note": "It keeps its phase only while its symmetry is held.", "r²SCAN+rVV10": 1.565, "r²SCAN": 1.318, "PBEsol": 1.279, "LDA": 1.568, "one-shot HSE06": 1.179, "HSE06": 1.181}, {"member": "tetragonal (P4₂/nmc), (110)", "note": "It keeps its phase only while its symmetry is held. The lowest form with which it passes our marks differs from those of the like films of HfO2 and ZrO2.", "r²SCAN+rVV10": 3.256, "r²SCAN": 3.015, "PBEsol": 2.894, "LDA": 3.204, "one-shot HSE06": 2.932, "HSE06": 2.924}], "agreement": {"margin": 0.02, "all methods": {"on_each_member's_sign": {"agree": 7, "disagree": 0}, "on_each_pair's_order": {"agree": 20, "disagree": 0, "too_close_to_tell": 1}}, "r²SCAN against r²SCAN+rVV10": {"on_each_member's_sign": {"agree": 7, "disagree": 0}, "on_each_pair's_order": {"agree": 20, "disagree": 0, "too_close_to_tell": 1}, "mean_difference": -0.23, "mean_absolute_difference_as_percent_of_the_mean_size": 10.4, "mean_absolute_difference_in_changes_between_members_as_percent_of_their_mean_size": 2.4}, "PBEsol against r²SCAN+rVV10": {"on_each_member's_sign": {"agree": 7, "disagree": 0}, "on_each_pair's_order": {"agree": 20, "disagree": 0, "too_close_to_tell": 1}, "mean_difference": -0.347, "mean_absolute_difference_as_percent_of_the_mean_size": 15.8, "mean_absolute_difference_in_changes_between_members_as_percent_of_their_mean_size": 7.6}, "LDA against r²SCAN+rVV10": {"on_each_member's_sign": {"agree": 7, "disagree": 0}, "on_each_pair's_order": {"agree": 20, "disagree": 0, "too_close_to_tell": 1}, "mean_difference": -0.0927, "mean_absolute_difference_as_percent_of_the_mean_size": 4.3, "mean_absolute_difference_in_changes_between_members_as_percent_of_their_mean_size": 13.7}, "one-shot HSE06 against r²SCAN+rVV10": {"on_each_member's_sign": {"agree": 7, "disagree": 0}, "on_each_pair's_order": {"agree": 20, "disagree": 0, "too_close_to_tell": 1}, "mean_difference": -0.358, "mean_absolute_difference_as_percent_of_the_mean_size": 16.3, "mean_absolute_difference_in_changes_between_members_as_percent_of_their_mean_size": 4.7}, "HSE06 against r²SCAN+rVV10": {"on_each_member's_sign": {"agree": 7, "disagree": 0}, "on_each_pair's_order": {"agree": 20, "disagree": 0, "too_close_to_tell": 1}, "mean_difference": -0.362, "mean_absolute_difference_as_percent_of_the_mean_size": 16.5, "mean_absolute_difference_in_changes_between_members_as_percent_of_their_mean_size": 4.3}}}, {"quantity": "the film's energy over the compound's usual crystal, in meV per cation", "methods_and_checks": ["Single points, in VASP unless another code is named, on r²SCAN+rVV10 structures that the learned potential PET-MAD searched, at 0 K with static nuclei. One-shot HSE06 is HSE06's energy and levels on r²SCAN+rVV10's orbitals, without self-consistency. r²SCAN+rVV10's bare surface energies, as means over Wulff shapes, against 17 measured on oxides, nearly all by calorimetry on powders: 28% off on average (our mark is 25%), and 7 are too large in size; the changes between them are 79% off (mark 50%), and 37 of 49 go the right way. This missed our marks. The measurements disagree too: monoclinic ZrO2 has 3.45 J/m² by its heat of solution (Radha et al., 2009), and 1.93 by that of adsorbing water (Drazin and Castro, 2015). r²SCAN+rVV10's shifts of the outer atoms, against 18 from diffraction on TiO2, Al2O3, MgO and ZnO: 64% off on average (our mark is 40%), and 12 are too large in size; 16 of 18 have the right sign. This missed our marks. A search with twice the effort, from another seed, found a lower form, by over 0.02 J/m², in 0 of 40 bare films that keep their phase. The largest gain was 0.00 J/m², or 0% of their mean surface energy. The records give the forms so found, but a film with no such start may have missed as much."], "members": [{"member": "antipolar orthorhombic (Pbca), (001)", "note": "It has left its phase, as it was cut.", "r²SCAN+rVV10": 1282.9, "r²SCAN": 1083.6, "PBEsol": 1022.3, "LDA": 1254.5, "one-shot HSE06": 938.8, "HSE06": 938.0}, {"member": "antipolar orthorhombic (Pbca), (010)", "note": "It has left its phase, as it was cut.", "r²SCAN+rVV10": 1298.0, "r²SCAN": 1128.3, "PBEsol": 1033.9, "LDA": 1194.7, "one-shot HSE06": 1010.1, "HSE06": 1009.0}, {"member": "antipolar orthorhombic (Pbca), (100)", "note": "A film that we count as having left this phase is 0.41 J/m² lower in r²SCAN+rVV10. Any faces with which it leaves its phase are passed over, so its faces needn't be those that it has at other thicknesses.", "r²SCAN+rVV10": 1724.7, "r²SCAN": 1553.1, "PBEsol": 1422.6, "LDA": 1586.5, "one-shot HSE06": 1443.8, "HSE06": 1440.6}, {"member": "monoclinic (P2₁/c), (001)", "note": "A film that we count as having left this phase is 0.45 J/m² lower in r²SCAN+rVV10. Any faces with which it leaves its phase are passed over, so its faces needn't be those that it has at other thicknesses.", "r²SCAN+rVV10": 1761.4, "r²SCAN": 1575.5, "PBEsol": 1503.0, "LDA": 1720.7, "one-shot HSE06": 1471.0, "HSE06": 1468.8}, {"member": "monoclinic (P2₁/c), (010)", "note": "A film that we count as having left this phase is 1.29 J/m² lower in r²SCAN+rVV10. Any faces with which it leaves its phase are passed over, so its faces needn't be those that it has at other thicknesses.", "r²SCAN+rVV10": 2005.5, "r²SCAN": 1816.7, "PBEsol": 1716.7, "LDA": 1936.9, "one-shot HSE06": 1703.4, "HSE06": 1700.2}, {"member": "monoclinic (P2₁/c), (100)", "note": "A film that we count as having left this phase is 0.26 J/m² lower in r²SCAN+rVV10. Any faces with which it leaves its phase are passed over, so its faces needn't be those that it has at other thicknesses.", "r²SCAN+rVV10": 1641.1, "r²SCAN": 1460.0, "PBEsol": 1342.5, "LDA": 1529.3, "one-shot HSE06": 1352.2, "HSE06": 1349.8}, {"member": "non-polar orthorhombic (Pbcn), (001)", "note": "It has left its phase, as it was cut.", "r²SCAN+rVV10": 1526.3, "r²SCAN": 1318.4, "PBEsol": 1261.6, "LDA": 1497.1, "one-shot HSE06": 1173.2, "HSE06": 1170.3}, {"member": "non-polar orthorhombic (Pbcn), (100)", "note": "It has left its phase, as it was cut.", "r²SCAN+rVV10": 1551.4, "r²SCAN": 1333.4, "PBEsol": 1278.4, "LDA": 1519.0, "one-shot HSE06": 1174.5, "HSE06": 1172.3}, {"member": "polar orthorhombic (Pca2₁), (001)", "note": "It has left its phase, as it was cut.", "r²SCAN+rVV10": 1386.5, "r²SCAN": 1194.1, "PBEsol": 1146.3, "LDA": 1366.8, "one-shot HSE06": 1064.6, "HSE06": 1063.0}, {"member": "polar orthorhombic (Pca2₁), (010)", "note": "A film that we count as having left this phase is 0.45 J/m² lower in r²SCAN+rVV10. Any faces with which it leaves its phase are passed over, so its faces needn't be those that it has at other thicknesses. It's so thin that its middle lacks one of the crystal's sorts of anion, so our marks don't show whether it keeps the crystal's polarisation, and no shift is given.", "r²SCAN+rVV10": 1748.6, "r²SCAN": 1576.1, "PBEsol": 1447.0, "LDA": 1615.6, "one-shot HSE06": 1470.5, "HSE06": 1467.2}, {"member": "polar orthorhombic (Pca2₁), (100)", "note": "It has left its phase, as it was cut.", "r²SCAN+rVV10": 1340.8, "r²SCAN": 1163.3, "PBEsol": 1123.9, "LDA": 1329.0, "one-shot HSE06": 1062.6, "HSE06": 1062.4}, {"member": "tetragonal (P4₂/nmc), (001)", "note": "It keeps its phase only while its symmetry is held.", "r²SCAN+rVV10": 1346.8, "r²SCAN": 1168.2, "PBEsol": 1130.2, "LDA": 1338.5, "one-shot HSE06": 1069.0, "HSE06": 1069.0}, {"member": "tetragonal (P4₂/nmc), (110)", "note": "It keeps its phase only while its symmetry is held. The lowest form with which it passes our marks differs from those of the like films of HfO2 and ZrO2.", "r²SCAN+rVV10": 2760.1, "r²SCAN": 2582.0, "PBEsol": 2475.1, "LDA": 2707.4, "one-shot HSE06": 2525.4, "HSE06": 2518.2}], "agreement": {"margin": 3.0, "all methods": {"on_each_member's_sign": {"agree": 13, "disagree": 0}, "on_each_pair's_order": {"agree": 73, "disagree": 2, "too_close_to_tell": 3}}, "r²SCAN against r²SCAN+rVV10": {"on_each_member's_sign": {"agree": 13, "disagree": 0}, "on_each_pair's_order": {"agree": 77, "disagree": 0, "too_close_to_tell": 1}, "mean_difference": -186.0, "mean_absolute_difference_as_percent_of_the_mean_size": 11.3, "mean_absolute_difference_in_changes_between_members_as_percent_of_their_mean_size": 4.1}, "PBEsol against r²SCAN+rVV10": {"on_each_member's_sign": {"agree": 13, "disagree": 0}, "on_each_pair's_order": {"agree": 78, "disagree": 0}, "mean_difference": -267.0, "mean_absolute_difference_as_percent_of_the_mean_size": 16.2, "mean_absolute_difference_in_changes_between_members_as_percent_of_their_mean_size": 8.2}, "LDA against r²SCAN+rVV10": {"on_each_member's_sign": {"agree": 13, "disagree": 0}, "on_each_pair's_order": {"agree": 77, "disagree": 1}, "mean_difference": -59.9, "mean_absolute_difference_as_percent_of_the_mean_size": 3.6, "mean_absolute_difference_in_changes_between_members_as_percent_of_their_mean_size": 12.9}, "one-shot HSE06 against r²SCAN+rVV10": {"on_each_member's_sign": {"agree": 13, "disagree": 0}, "on_each_pair's_order": {"agree": 74, "disagree": 1, "too_close_to_tell": 3}, "mean_difference": -301.0, "mean_absolute_difference_as_percent_of_the_mean_size": 18.3, "mean_absolute_difference_in_changes_between_members_as_percent_of_their_mean_size": 10.4}, "HSE06 against r²SCAN+rVV10": {"on_each_member's_sign": {"agree": 13, "disagree": 0}, "on_each_pair's_order": {"agree": 74, "disagree": 1, "too_close_to_tell": 3}, "mean_difference": -303.0, "mean_absolute_difference_as_percent_of_the_mean_size": 18.5, "mean_absolute_difference_in_changes_between_members_as_percent_of_their_mean_size": 10.3}}}, {"quantity": "the film's gap, in eV", "methods_and_checks": ["Single points, in VASP unless another code is named, on r²SCAN+rVV10 structures that the learned potential PET-MAD searched, at 0 K with static nuclei. One-shot HSE06 is HSE06's energy and levels on r²SCAN+rVV10's orbitals, without self-consistency. The crystals' ionisation energies in HSE06, one-shot or self-consistent, against 9 from photoemission on oxides and GaN: 7% off on average (our mark is 10%), and 3 are too large in size; the changes between them are 71% off (mark 50%), and 24 of 27 go the right way. This missed our marks. A search with twice the effort, from another seed, found a lower form, by over 0.02 J/m², in 0 of 40 bare films that keep their phase. The largest gain was 0.00 J/m², or 0% of their mean surface energy. The records give the forms so found, but a film with no such start may have missed as much. One-shot gaps are wider than self-consistent ones by 10% in TiO2, 32% in CeO2, and within 5% of them in our other compounds that had both."], "members": [{"member": "antipolar orthorhombic (Pbca), (001)", "note": "It has left its phase, as it was cut.", "r²SCAN+rVV10": 5.13, "one-shot HSE06": 6.33, "HSE06": 6.23}, {"member": "antipolar orthorhombic (Pbca), (010)", "note": "It has left its phase, as it was cut.", "r²SCAN+rVV10": 4.26, "one-shot HSE06": 5.43, "HSE06": 5.33}, {"member": "antipolar orthorhombic (Pbca), (100)", "note": "A film that we count as having left this phase is 0.41 J/m² lower in r²SCAN+rVV10. Any faces with which it leaves its phase are passed over, so its faces needn't be those that it has at other thicknesses.", "r²SCAN+rVV10": 4.27, "one-shot HSE06": 5.41, "HSE06": 5.32}, {"member": "monoclinic (P2₁/c), (001)", "note": "A film that we count as having left this phase is 0.45 J/m² lower in r²SCAN+rVV10. Any faces with which it leaves its phase are passed over, so its faces needn't be those that it has at other thicknesses.", "r²SCAN+rVV10": 3.83, "one-shot HSE06": 5.0, "HSE06": 4.88}, {"member": "monoclinic (P2₁/c), (010)", "note": "A film that we count as having left this phase is 1.29 J/m² lower in r²SCAN+rVV10. Any faces with which it leaves its phase are passed over, so its faces needn't be those that it has at other thicknesses.", "r²SCAN+rVV10": 3.64, "one-shot HSE06": 4.78, "HSE06": 4.69}, {"member": "monoclinic (P2₁/c), (100)", "note": "A film that we count as having left this phase is 0.26 J/m² lower in r²SCAN+rVV10. Any faces with which it leaves its phase are passed over, so its faces needn't be those that it has at other thicknesses.", "r²SCAN+rVV10": 4.03, "one-shot HSE06": 5.16, "HSE06": 5.06}, {"member": "non-polar orthorhombic (Pbcn), (001)", "note": "It has left its phase, as it was cut.", "r²SCAN+rVV10": 4.67, "one-shot HSE06": 5.89, "HSE06": 5.77}, {"member": "non-polar orthorhombic (Pbcn), (100)", "note": "It has left its phase, as it was cut.", "r²SCAN+rVV10": 4.68, "one-shot HSE06": 5.76, "HSE06": 5.65}, {"member": "polar orthorhombic (Pca2₁), (001)", "note": "It has left its phase, as it was cut.", "r²SCAN+rVV10": 4.59, "one-shot HSE06": 5.82, "HSE06": 5.71}, {"member": "polar orthorhombic (Pca2₁), (010)", "note": "A film that we count as having left this phase is 0.45 J/m² lower in r²SCAN+rVV10. Any faces with which it leaves its phase are passed over, so its faces needn't be those that it has at other thicknesses. It's so thin that its middle lacks one of the crystal's sorts of anion, so our marks don't show whether it keeps the crystal's polarisation, and no shift is given.", "r²SCAN+rVV10": 3.94, "one-shot HSE06": 5.06, "HSE06": 4.97}, {"member": "polar orthorhombic (Pca2₁), (100)", "note": "It has left its phase, as it was cut.", "r²SCAN+rVV10": 4.33, "one-shot HSE06": 5.56, "HSE06": 5.45}, {"member": "tetragonal (P4₂/nmc), (001)", "note": "It keeps its phase only while its symmetry is held.", "r²SCAN+rVV10": 4.32, "one-shot HSE06": 5.55, "HSE06": 5.44}, {"member": "tetragonal (P4₂/nmc), (110)", "note": "It keeps its phase only while its symmetry is held. The lowest form with which it passes our marks differs from those of the like films of HfO2 and ZrO2.", "r²SCAN+rVV10": 1.51, "one-shot HSE06": 2.65, "HSE06": 2.52}], "agreement": {"margin": 0.05, "all methods": {"on_each_member's_sign": {"agree": 13, "disagree": 0}, "on_each_pair's_order": {"agree": 73, "disagree": 1, "too_close_to_tell": 4}}, "one-shot HSE06 against r²SCAN+rVV10": {"on_each_member's_sign": {"agree": 13, "disagree": 0}, "on_each_pair's_order": {"agree": 73, "disagree": 1, "too_close_to_tell": 4}, "mean_difference": 1.17, "mean_absolute_difference_as_percent_of_the_mean_size": 28.6, "mean_absolute_difference_in_changes_between_members_as_percent_of_their_mean_size": 6.8}, "HSE06 against r²SCAN+rVV10": {"on_each_member's_sign": {"agree": 13, "disagree": 0}, "on_each_pair's_order": {"agree": 73, "disagree": 1, "too_close_to_tell": 4}, "mean_difference": 1.06, "mean_absolute_difference_as_percent_of_the_mean_size": 26.0, "mean_absolute_difference_in_changes_between_members_as_percent_of_their_mean_size": 6.5}}}, {"quantity": "the crystal's ionisation energy through the film's faces, as their mean, in eV", "methods_and_checks": ["Single points, in VASP unless another code is named, on r²SCAN+rVV10 structures that the learned potential PET-MAD searched, at 0 K with static nuclei. One-shot HSE06 is HSE06's energy and levels on r²SCAN+rVV10's orbitals, without self-consistency. The crystals' ionisation energies in HSE06, one-shot or self-consistent, against 9 from photoemission on oxides and GaN: 7% off on average (our mark is 10%), and 3 are too large in size; the changes between them are 71% off (mark 50%), and 24 of 27 go the right way. This missed our marks. A search with twice the effort, from another seed, found a lower form, by over 0.02 J/m², in 0 of 40 bare films that keep their phase. The largest gain was 0.00 J/m², or 0% of their mean surface energy. The records give the forms so found, but a film with no such start may have missed as much. One-shot gaps are wider than self-consistent ones by 10% in TiO2, 32% in CeO2, and within 5% of them in our other compounds that had both."], "members": [{"member": "antipolar orthorhombic (Pbca), (001)", "note": "It has left its phase, as it was cut."}, {"member": "antipolar orthorhombic (Pbca), (010)", "note": "It has left its phase, as it was cut."}, {"member": "antipolar orthorhombic (Pbca), (100)", "note": "A film that we count as having left this phase is 0.41 J/m² lower in r²SCAN+rVV10. Any faces with which it leaves its phase are passed over, so its faces needn't be those that it has at other thicknesses.", "r²SCAN+rVV10": 7.38, "one-shot HSE06": 8.15, "HSE06": 8.15}, {"member": "monoclinic (P2₁/c), (001)", "note": "A film that we count as having left this phase is 0.45 J/m² lower in r²SCAN+rVV10. Any faces with which it leaves its phase are passed over, so its faces needn't be those that it has at other thicknesses.", "r²SCAN+rVV10": 7.33, "one-shot HSE06": 8.07, "HSE06": 8.06}, {"member": "monoclinic (P2₁/c), (010)", "note": "A film that we count as having left this phase is 1.29 J/m² lower in r²SCAN+rVV10. Any faces with which it leaves its phase are passed over, so its faces needn't be those that it has at other thicknesses.", "r²SCAN+rVV10": 7.58, "one-shot HSE06": 8.33, "HSE06": 8.34}, {"member": "monoclinic (P2₁/c), (100)", "note": "A film that we count as having left this phase is 0.26 J/m² lower in r²SCAN+rVV10. Any faces with which it leaves its phase are passed over, so its faces needn't be those that it has at other thicknesses.", "r²SCAN+rVV10": 7.57, "one-shot HSE06": 8.31, "HSE06": 8.33}, {"member": "non-polar orthorhombic (Pbcn), (001)", "note": "It has left its phase, as it was cut."}, {"member": "non-polar orthorhombic (Pbcn), (100)", "note": "It has left its phase, as it was cut."}, {"member": "polar orthorhombic (Pca2₁), (001)", "note": "It has left its phase, as it was cut."}, {"member": "polar orthorhombic (Pca2₁), (010)", "note": "A film that we count as having left this phase is 0.45 J/m² lower in r²SCAN+rVV10. Any faces with which it leaves its phase are passed over, so its faces needn't be those that it has at other thicknesses. It's so thin that its middle lacks one of the crystal's sorts of anion, so our marks don't show whether it keeps the crystal's polarisation, and no shift is given.", "r²SCAN+rVV10": 7.36, "one-shot HSE06": 8.12, "HSE06": 8.12}, {"member": "polar orthorhombic (Pca2₁), (100)", "note": "It has left its phase, as it was cut."}, {"member": "tetragonal (P4₂/nmc), (001)", "note": "It keeps its phase only while its symmetry is held.", "r²SCAN+rVV10": 7.48, "one-shot HSE06": 8.21, "HSE06": 8.2}, {"member": "tetragonal (P4₂/nmc), (110)", "note": "It keeps its phase only while its symmetry is held. The lowest form with which it passes our marks differs from those of the like films of HfO2 and ZrO2.", "r²SCAN+rVV10": 8.74, "one-shot HSE06": 9.45, "HSE06": 9.5}], "agreement": {"margin": 0.05, "all methods": {"on_each_member's_sign": {"agree": 7, "disagree": 0}, "on_each_pair's_order": {"agree": 16, "disagree": 0, "too_close_to_tell": 5}}, "one-shot HSE06 against r²SCAN+rVV10": {"on_each_member's_sign": {"agree": 7, "disagree": 0}, "on_each_pair's_order": {"agree": 17, "disagree": 0, "too_close_to_tell": 4}, "mean_difference": 0.743, "mean_absolute_difference_as_percent_of_the_mean_size": 9.7, "mean_absolute_difference_in_changes_between_members_as_percent_of_their_mean_size": 5.1}, "HSE06 against r²SCAN+rVV10": {"on_each_member's_sign": {"agree": 7, "disagree": 0}, "on_each_pair's_order": {"agree": 16, "disagree": 0, "too_close_to_tell": 5}, "mean_difference": 0.751, "mean_absolute_difference_as_percent_of_the_mean_size": 9.8, "mean_absolute_difference_in_changes_between_members_as_percent_of_their_mean_size": 4.3}}}, {"quantity": "the mean surface stress, in N/m", "methods_and_checks": ["Single points, in VASP unless another code is named, on r²SCAN+rVV10 structures that the learned potential PET-MAD searched, at 0 K with static nuclei. One-shot HSE06 is HSE06's energy and levels on r²SCAN+rVV10's orbitals, without self-consistency. It hasn't been checked against measurements. A search with twice the effort, from another seed, found a lower form, by over 0.02 J/m², in 0 of 40 bare films that keep their phase. The largest gain was 0.00 J/m², or 0% of their mean surface energy. The records give the forms so found, but a film with no such start may have missed as much."], "members": [{"member": "antipolar orthorhombic (Pbca), (001)", "note": "It has left its phase, as it was cut."}, {"member": "antipolar orthorhombic (Pbca), (010)", "note": "It has left its phase, as it was cut."}, {"member": "antipolar orthorhombic (Pbca), (100)", "note": "A film that we count as having left this phase is 0.41 J/m² lower in r²SCAN+rVV10. Any faces with which it leaves its phase are passed over, so its faces needn't be those that it has at other thicknesses.", "r²SCAN+rVV10": -1.98}, {"member": "monoclinic (P2₁/c), (001)", "note": "A film that we count as having left this phase is 0.45 J/m² lower in r²SCAN+rVV10. Any faces with which it leaves its phase are passed over, so its faces needn't be those that it has at other thicknesses.", "r²SCAN+rVV10": 1.95}, {"member": "monoclinic (P2₁/c), (010)", "note": "A film that we count as having left this phase is 1.29 J/m² lower in r²SCAN+rVV10. Any faces with which it leaves its phase are passed over, so its faces needn't be those that it has at other thicknesses.", "r²SCAN+rVV10": 0.55}, {"member": "monoclinic (P2₁/c), (100)", "note": "A film that we count as having left this phase is 0.26 J/m² lower in r²SCAN+rVV10. Any faces with which it leaves its phase are passed over, so its faces needn't be those that it has at other thicknesses.", "r²SCAN+rVV10": -0.52}, {"member": "non-polar orthorhombic (Pbcn), (001)", "note": "It has left its phase, as it was cut."}, {"member": "non-polar orthorhombic (Pbcn), (100)", "note": "It has left its phase, as it was cut."}, {"member": "polar orthorhombic (Pca2₁), (001)", "note": "It has left its phase, as it was cut."}, {"member": "polar orthorhombic (Pca2₁), (010)", "note": "A film that we count as having left this phase is 0.45 J/m² lower in r²SCAN+rVV10. Any faces with which it leaves its phase are passed over, so its faces needn't be those that it has at other thicknesses. It's so thin that its middle lacks one of the crystal's sorts of anion, so our marks don't show whether it keeps the crystal's polarisation, and no shift is given.", "r²SCAN+rVV10": -1.7}, {"member": "polar orthorhombic (Pca2₁), (100)", "note": "It has left its phase, as it was cut."}, {"member": "tetragonal (P4₂/nmc), (001)", "note": "It keeps its phase only while its symmetry is held.", "r²SCAN+rVV10": 1.71}, {"member": "tetragonal (P4₂/nmc), (110)", "note": "It keeps its phase only while its symmetry is held. The lowest form with which it passes our marks differs from those of the like films of HfO2 and ZrO2.", "r²SCAN+rVV10": 4.26}]}, {"quantity": "the vacuum's level beside the polarisation's negative face, over that beside its positive one, in eV", "methods_and_checks": ["Single points, in VASP unless another code is named, on r²SCAN+rVV10 structures that the learned potential PET-MAD searched, at 0 K with static nuclei. One-shot HSE06 is HSE06's energy and levels on r²SCAN+rVV10's orbitals, without self-consistency. It hasn't been checked against measurements. A search with twice the effort, from another seed, found a lower form, by over 0.02 J/m², in 0 of 40 bare films that keep their phase. The largest gain was 0.00 J/m², or 0% of their mean surface energy. The records give the forms so found, but a film with no such start may have missed as much."], "members": [{"member": "polar orthorhombic (Pca2₁), (001)", "note": "It has left its phase, as it was cut.", "r²SCAN+rVV10": 0.0, "r²SCAN": 0.0, "PBEsol": 0.0, "LDA": 0.0}, {"member": "polar orthorhombic (Pca2₁), (100)", "note": "It has left its phase, as it was cut.", "r²SCAN+rVV10": 0.0, "r²SCAN": 0.0, "PBEsol": 0.0, "LDA": 0.0}], "agreement": {"margin": 0.05, "all methods": {"on_each_member's_sign": {"agree": 0, "disagree": 0, "too_close_to_tell": 2}, "on_each_pair's_order": {"agree": 0, "disagree": 0, "too_close_to_tell": 1}}, "r²SCAN against r²SCAN+rVV10": {"on_each_member's_sign": {"agree": 0, "disagree": 0, "too_close_to_tell": 2}, "on_each_pair's_order": {"agree": 0, "disagree": 0, "too_close_to_tell": 1}, "mean_difference": 0.0, "mean_absolute_difference_as_percent_of_the_mean_size": null, "mean_absolute_difference_in_changes_between_members_as_percent_of_their_mean_size": null}, "PBEsol against r²SCAN+rVV10": {"on_each_member's_sign": {"agree": 0, "disagree": 0, "too_close_to_tell": 2}, "on_each_pair's_order": {"agree": 0, "disagree": 0, "too_close_to_tell": 1}, "mean_difference": 0.0, "mean_absolute_difference_as_percent_of_the_mean_size": null, "mean_absolute_difference_in_changes_between_members_as_percent_of_their_mean_size": null}, "LDA against r²SCAN+rVV10": {"on_each_member's_sign": {"agree": 0, "disagree": 0, "too_close_to_tell": 2}, "on_each_pair's_order": {"agree": 0, "disagree": 0, "too_close_to_tell": 1}, "mean_difference": 0.0, "mean_absolute_difference_as_percent_of_the_mean_size": null, "mean_absolute_difference_in_changes_between_members_as_percent_of_their_mean_size": null}}}]}